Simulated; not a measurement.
{"material": "amorphous Al₇₆Si₂₄ oxynitride with 37% N", "family": "silicate glasses and oxynitrides", "design": {"base": "Al", "second": "Si", "second_percent": 24, "third": null, "third_percent": 0, "fourth": null, "fourth_percent": 0, "nitrogen": 37}, "nominal_atomic_percent": {"Al": 32.11, "N": 21.37, "O": 36.39, "Si": 10.14}, "method": "One cell of this glass, which learned potentials quenched from the melt and DFT then relaxed. One cell's values scatter about the glass's. Springs kept the hot anions from pairing. So fast a quench leaves more disorder than a real glass has, and the composition may really crystallise or unmix. VASP then calculated the cells in r²SCAN+rVV10 at one k-point, without spin. A cell counts as relaxed if no force is over 0.15 eV/Å. A learned potential proposes how the ions follow a strain or a field, and directions in which it slides are pinned. That can leave one cell's modulus a fifth too high. The moduli are Voigt's averages, an upper bound. Neighbours are counted within 1.32 times the cation's usual distance to its three nearest anions, and their means are over the cations. The mean bond length averages each kind of bond's median. The formation energy is from the elements' crystals and molecules, whose runs had their own cutoff and k-meshes, with no correction. The electrons' responses are plain r²SCAN's. The spectrum is of independent electrons on a finer mesh, with the empty bands raised by HSE06's shift. Tauc's line is fitted where α is 30,000 to 200,000 per cm, and no gap is given where it ends well below the cells' lowest transitions. The index is at 633 nm, from ε∞ in a finite field, with that spectrum's dispersion.", "check_against_measurements": {"summary": "Against measurements on dense films and bulk glasses of oxides and oxynitrides, this method's mean error, and its root-mean-square error in a change, were: density 1% low and 5% (45 cases); Young's modulus 18% low and 21% (29 cases); index 1% high and 3% (34 cases); dielectric constant κ 3% low and 37% (76 cases); Tauc gap 13% low and 23% (31 cases, and 1 with no value). Over amorphous materials of all sorts, they were 1% high and 2% for 50 bond lengths, and 1% high and 13% for 53 coordination numbers. No formation energy or thermal conductivity was compared.", "properties": {"density": {"bar": "met", "least_change_taken_as_resolved": "12%"}, "Young's modulus": {"bar": "missed, with an error in a change of 21% (23% among films), against a bar of 11% and 64% for predicting no change", "least_change_taken_as_resolved": "26%"}, "refractive index": {"bar": "missed, with an error in a change of 4.1% among films, against a bar of 3.5% and 19% for predicting no change", "least_change_taken_as_resolved": "7%"}, "dielectric constant κ": {"bar": "missed, with an error in a change of 37% (45% among films), against a bar of 15% and 90% for predicting no change", "least_change_taken_as_resolved": "57%"}, "Tauc gap": {"bar": "missed, with an error in a change of 23%, against a bar of 9% and 39% for predicting no change", "least_change_taken_as_resolved": "26%"}, "mean bond length": {"bar": "missed, with an error in a change of 2.7% among films, against a bar of 2% and 22% for predicting no change", "least_change_taken_as_resolved": "4%"}, "mean coordination number": {"bar": "missed, with an error in a change of 13% (15% among films), against a bar of 10% and 69% for predicting no change", "least_change_taken_as_resolved": "17%"}}}, "atoms_in_the_cell": {"Al": 31, "N": 21, "O": 35, "Si": 10}, "density_g_per_cm3": 3.009, "youngs_modulus_gpa": 182.5, "mean_coordination": 4.244, "mean_bond_length_angstrom": 1.803, "formation_energy_ev_per_atom": -2.405, "bulk_modulus_gpa": 128.373, "shear_modulus_gpa": 72.245, "failures": [], "structure_from_the_learned_potential": {"cubic_cell_side_angstrom": 10.285, "positions_angstrom": {"Al": [[3.857, 6.36, 2.824], [7.815, 5.486, 2.712], [0.117, 6.224, 4.709], [1.351, 2.717, 8.295], [2.743, 9.655, 8.896], [4.313, 3.526, 8.013], [9.258, 7.542, 1.847], [0.041, 2.387, 4.997], [7.32, 8.331, 4.064], [3.365, 6.436, 8.7], [3.576, 1.952, 0.187], [8.216, 7.181, 9.7], [5.833, 10.091, 2.151], [7.349, 2.8, 4.943], [8.938, 4.556, 6.952], [4.311, 7.793, 6.799], [2.731, 0.831, 6.009], [6.999, 8.406, 7.188], [1.472, 5.451, 0.981], [0.788, 0.388, 0.52], [5.281, 9.152, 9.462], [3.867, 9.33, 3.85], [1.852, 8.112, 6.436], [8.202, 2.429, 1.289], [9.595, 0.094, 2.931], [5.962, 5.907, 5.197], [9.502, 7.806, 6.663], [0.554, 7.432, 9.552], [2.952, 1.474, 2.96], [4.66, 3.611, 4.87], [6.218, 5.865, 8.202]], "N": [[9.697, 1.382, 1.51], [2.082, 1.668, 1.32], [2.88, 6.565, 6.898], [1.176, 1.941, 6.514], [0.722, 3.049, 3.343], [3.642, 3.853, 6.384], [0.905, 1.035, 9.079], [0.489, 3.968, 0.674], [7.732, 6.65, 1.297], [5.926, 6.99, 6.669], [5.894, 8.922, 0.864], [9.291, 0.934, 4.486], [6.377, 7.188, 9.421], [7.435, 3.651, 2.577], [2.01, 9.832, 7.164], [3.089, 8.04, 2.715], [8.003, 8.842, 5.675], [1.579, 5.124, 4.876], [4.274, 5.582, 4.472], [3.908, 8.229, 8.604], [7.149, 1.316, 6.096]], "O": [[3.255, 3.066, 3.774], [5.648, 2.398, 3.919], [5.571, 2.315, 8.19], [7.007, 6.56, 3.959], [2.006, 6.237, 9.788], [4.428, 0.993, 6.31], [1.771, 8.994, 0.093], [0.782, 9.6, 2.201], [9.355, 6.053, 6.136], [0.521, 7.891, 5.277], [9.464, 6.142, 3.204], [8.391, 7.826, 8.036], [4.001, 0.386, 9.685], [5.058, 6.285, 1.581], [9.479, 8.303, 0.14], [6.353, 4.199, 5.435], [6.119, 9.854, 7.912], [4.237, 0.383, 2.542], [0.633, 7.792, 7.847], [5.81, 9.166, 3.703], [7.583, 4.86, 7.937], [0.824, 7.075, 1.54], [4.747, 2.815, 1.29], [8.587, 8.889, 2.867], [2.538, 5.085, 2.32], [8.976, 3.438, 5.562], [4.642, 5.152, 8.691], [3.592, 8.617, 5.46], [6.798, 1.317, 1.785], [2.957, 2.993, 9.083], [9.592, 5.931, 9.621], [10.204, 3.869, 8.233], [8.315, 3.392, 10.133], [2.553, 0.418, 4.312], [9.461, 0.015, 7.084]], "Si": [[8.426, 0.233, 5.78], [3.038, 5.323, 5.775], [1.82, 8.409, 1.758], [0.655, 2.599, 1.705], [5.82, 1.105, 7.141], [9.586, 4.279, 9.755], [5.978, 2.704, 2.342], [6.152, 7.237, 0.843], [1.991, 4.124, 3.605], [0.646, 0.529, 7.481]]}}, "structure_relaxed_by_dft": {"cubic_cell_side_angstrom": 10.285, "positions_angstrom": {"Al": [[3.851, 6.358, 2.823], [7.821, 5.486, 2.704], [0.119, 6.235, 4.709], [1.341, 2.726, 8.285], [2.771, 9.639, 8.898], [4.306, 3.522, 8.016], [9.26, 7.546, 1.841], [0.034, 2.383, 4.997], [7.316, 8.327, 4.058], [3.37, 6.433, 8.707], [3.575, 1.951, 0.188], [8.222, 7.18, 9.698], [5.826, 10.093, 2.153], [7.34, 2.786, 4.969], [8.945, 4.567, 6.943], [4.314, 7.781, 6.8], [2.735, 0.842, 6.023], [6.998, 8.394, 7.199], [1.455, 5.459, 0.976], [0.777, 0.397, 0.506], [5.303, 9.124, 9.466], [3.861, 9.335, 3.858], [1.861, 8.122, 6.443], [8.19, 2.426, 1.269], [9.585, 0.093, 2.923], [5.964, 5.902, 5.189], [9.512, 7.83, 6.67], [0.561, 7.447, 9.553], [2.948, 1.476, 2.962], [4.653, 3.608, 4.866], [6.224, 5.854, 8.205]], "N": [[9.688, 1.383, 1.508], [2.076, 1.669, 1.321], [2.877, 6.559, 6.906], [1.166, 1.939, 6.512], [0.714, 3.053, 3.346], [3.636, 3.845, 6.382], [0.858, 1.071, 9.081], [0.479, 3.968, 0.669], [7.741, 6.644, 1.284], [5.928, 6.975, 6.668], [5.913, 8.918, 0.871], [9.282, 0.929, 4.486], [6.379, 7.191, 9.416], [7.424, 3.665, 2.539], [2.026, 9.84, 7.184], [3.08, 8.04, 2.721], [7.995, 8.833, 5.677], [1.577, 5.134, 4.876], [4.27, 5.577, 4.472], [3.921, 8.216, 8.607], [7.163, 1.311, 6.125]], "O": [[3.255, 3.074, 3.756], [5.66, 2.402, 3.93], [5.566, 2.315, 8.198], [7.005, 6.559, 3.95], [2.011, 6.251, 9.797], [4.439, 0.981, 6.316], [1.768, 9.001, 0.084], [0.775, 9.608, 2.195], [9.357, 6.067, 6.135], [0.528, 7.899, 5.284], [9.473, 6.141, 3.2], [8.398, 7.827, 8.039], [3.998, 0.382, 9.694], [5.062, 6.281, 1.584], [9.477, 8.312, 0.138], [6.347, 4.195, 5.44], [6.132, 9.85, 7.926], [4.233, 0.386, 2.545], [0.642, 7.797, 7.847], [5.804, 9.17, 3.712], [7.603, 4.864, 7.952], [0.818, 7.084, 1.529], [4.746, 2.814, 1.287], [8.585, 8.885, 2.87], [2.524, 5.097, 2.318], [8.968, 3.44, 5.56], [4.642, 5.148, 8.69], [3.582, 8.598, 5.46], [6.795, 1.314, 1.792], [2.947, 2.986, 9.08], [9.607, 5.937, 9.636], [10.212, 3.898, 8.212], [8.324, 3.366, 10.102], [2.563, 0.423, 4.324], [9.491, 10.246, 7.063]], "Si": [[8.43, 0.219, 5.783], [3.036, 5.322, 5.779], [1.817, 8.418, 1.754], [0.65, 2.599, 1.706], [5.827, 1.096, 7.157], [9.584, 4.28, 9.741], [5.981, 2.711, 2.342], [6.161, 7.233, 0.844], [1.981, 4.132, 3.603], [0.652, 0.529, 7.493]]}}, "run_times": ["melt and quench on the learned potential PET-MAD-S 1.6 (with VASP's single points, to correct its pressure), 6 runs (97 to 104 atoms): 6,340 to 9,197 s each on 4 vCPUs (AMD EPYC).", "r²SCAN+rVV10 relaxation in VASP, 6 runs (97 to 104 atoms): 291 to 444 s each on 16 vCPUs (AMD EPYC).", "r²SCAN response to a field in VASP, 4 runs (97 to 102 atoms): 671 to 1,123 s each on 16 vCPUs (AMD EPYC).", "r²SCAN+rVV10 force constants in VASP, 4 runs (97 to 102 atoms): 355 to 1,195 s each on 16 vCPUs (AMD EPYC, Intel Xeon).", "r²SCAN+rVV10 elastic constants in VASP, 6 runs (97 to 104 atoms): 546 to 845 s each on 16 vCPUs (AMD EPYC).", "HSE06 levels in VASP, 4 runs (97 to 102 atoms): 74 to 148 s each on 16 vCPUs (AMD EPYC).", "r²SCAN optical spectrum in VASP, 4 runs (97 to 102 atoms): 403 to 548 s each on 16 vCPUs (AMD EPYC)."]}